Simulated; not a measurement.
{"formula": "Ti3SnO8", "space_group": "Immm", "property": "shifts of the vibrations at Γ with pressure", "method": {"name": "harmonic modes at Γ, from force constants by perturbation theory in r²SCAN, in cells with 2% less and more volume, with the shape and atoms relaxed", "program": "The DFT code, with our own scripts for the modes and their slopes", "known_error": "In our tests on 14 insulators without moments, half of 62 measured slopes, all under 10 cm⁻¹ per GPa, were met within 0.4, and nine in ten within 1.1."}, "notes": ["A Grüneisen parameter is −d ln ν/d ln V, and a slope is that times the frequency over the bulk modulus, both at zero pressure and 0 K.", "A line whose frequency is imaginary or zero is given no shift.", "In our tests, two codes' Grüneisen parameters differed by up to 0.15 for lines above 170 cm⁻¹, and mostly by up to 0.4 for those from 90 to 150, and none under 90 was compared. For a line near 90 cm⁻¹ that pressure softens fast, they were −5.9 and −4.4.", "Polar modes are taken at their transverse frequencies.", "A negative frequency is an imaginary one.", "Wavevectors q are in the reciprocal axes of the conventional cell.", "The values leave out spin–orbit coupling.", "The remaining notes are on the crystal's structure and ground state.", "Another structure of this formula, one from Alexandria in space group P2, lies 14 meV per atom below the crystal.", "The gap in r²SCAN is typically 20 to 30% too narrow, by our tests."], "caution": "Some of these results are doubtful; see the notes after them.", "values": {"highest_mode_slope_cm-1_per_GPa": 5.5, "highest_mode_gruneisen_parameter": 1.54, "least_gruneisen_parameter_of_modes_from_50_cm-1": -5.3, "modes": [{"frequency_cm-1": -58, "symmetry": "B2u", "allowed_in": "infrared", "gruneisen_parameter": null, "slope_cm-1_per_GPa": null, "kinetic_energy_and_motion": "Ti 65%, O 19%, Sn 17%; stretches Ti–O"}, {"frequency_cm-1": -41, "symmetry": "B3u", "allowed_in": "infrared", "gruneisen_parameter": null, "slope_cm-1_per_GPa": null, "kinetic_energy_and_motion": "Ti 79%; stretches Ti–O"}, {"frequency_cm-1": 50, "symmetry": "B2g", "allowed_in": "Raman", "gruneisen_parameter": 59.3, "slope_cm-1_per_GPa": 13.4, "kinetic_energy_and_motion": "Ti 92%; stretches Ti–O"}, {"frequency_cm-1": 100, "symmetry": "B1u", "allowed_in": "infrared", "gruneisen_parameter": 27.7, "slope_cm-1_per_GPa": 12.4, "kinetic_energy_and_motion": "Ti 61%, O 39%; stretches Ti–O"}, {"frequency_cm-1": 141, "symmetry": "B3g", "allowed_in": "Raman", "gruneisen_parameter": -5.3, "slope_cm-1_per_GPa": -3.4, "kinetic_energy_and_motion": "O 100%"}, {"frequency_cm-1": 146, "symmetry": "B2u", "allowed_in": "infrared", "gruneisen_parameter": 1.1, "slope_cm-1_per_GPa": 0.8, "kinetic_energy_and_motion": "O 65%, Sn 26%"}, {"frequency_cm-1": 157, "symmetry": "B2g", "allowed_in": "Raman", "gruneisen_parameter": -2.2, "slope_cm-1_per_GPa": -1.6, "kinetic_energy_and_motion": "O 93%"}, {"frequency_cm-1": 230, "symmetry": "B1u", "allowed_in": "infrared", "gruneisen_parameter": 1.19, "slope_cm-1_per_GPa": 1.2, "kinetic_energy_and_motion": "Sn 57%, O 30%"}, {"frequency_cm-1": 233, "symmetry": "B3u", "allowed_in": "infrared", "gruneisen_parameter": 3.07, "slope_cm-1_per_GPa": 3.2, "kinetic_energy_and_motion": "O 63%, Sn 29%"}, {"frequency_cm-1": 269, "symmetry": "B1g", "allowed_in": "Raman", "gruneisen_parameter": 3.78, "slope_cm-1_per_GPa": 4.6, "kinetic_energy_and_motion": "Ti 99%"}, {"frequency_cm-1": 278, "symmetry": "Au", "allowed_in": "neither Raman nor infrared", "gruneisen_parameter": -0.38, "slope_cm-1_per_GPa": -0.5, "kinetic_energy_and_motion": "O 100%"}, {"frequency_cm-1": 281, "symmetry": "B3g", "allowed_in": "Raman", "gruneisen_parameter": -0.31, "slope_cm-1_per_GPa": -0.4, "kinetic_energy_and_motion": "O 100%"}, {"frequency_cm-1": 281, "symmetry": "B2u", "allowed_in": "infrared", "gruneisen_parameter": -0.16, "slope_cm-1_per_GPa": -0.2, "kinetic_energy_and_motion": "O 84%, Sn 16%"}, {"frequency_cm-1": 355, "symmetry": "B1u", "allowed_in": "infrared", "gruneisen_parameter": 1.54, "slope_cm-1_per_GPa": 2.5, "kinetic_energy_and_motion": "Ti 50%, O 43%"}, {"frequency_cm-1": 379, "symmetry": "B2u", "allowed_in": "infrared", "gruneisen_parameter": 1.85, "slope_cm-1_per_GPa": 3.1, "kinetic_energy_and_motion": "Ti 62%, O 36%"}, {"frequency_cm-1": 394, "symmetry": "B3u", "allowed_in": "infrared", "gruneisen_parameter": 0.74, "slope_cm-1_per_GPa": 1.3, "kinetic_energy_and_motion": "Ti 71%, Sn 24%"}, {"frequency_cm-1": 425, "symmetry": "B3g", "allowed_in": "Raman", "gruneisen_parameter": 0.43, "slope_cm-1_per_GPa": 0.8, "kinetic_energy_and_motion": "O 100%"}, {"frequency_cm-1": 433, "symmetry": "B2g", "allowed_in": "Raman", "gruneisen_parameter": 1.69, "slope_cm-1_per_GPa": 3.3, "kinetic_energy_and_motion": "O 100%; stretches Ti–O"}, {"frequency_cm-1": 433, "symmetry": "B3u", "allowed_in": "infrared", "gruneisen_parameter": 1.97, "slope_cm-1_per_GPa": 3.8, "kinetic_energy_and_motion": "O 96%; stretches Ti–O"}, {"frequency_cm-1": 451, "symmetry": "B1g", "allowed_in": "Raman", "gruneisen_parameter": 1.71, "slope_cm-1_per_GPa": 3.5, "kinetic_energy_and_motion": "O 99%; stretches Ti–O"}, {"frequency_cm-1": 458, "symmetry": "B2g", "allowed_in": "Raman", "gruneisen_parameter": 1.05, "slope_cm-1_per_GPa": 2.2, "kinetic_energy_and_motion": "O 100%"}, {"frequency_cm-1": 459, "symmetry": "Ag", "allowed_in": "Raman", "gruneisen_parameter": 0.75, "slope_cm-1_per_GPa": 1.5, "kinetic_energy_and_motion": "Ti 96%"}, {"frequency_cm-1": 464, "symmetry": "B1u", "allowed_in": "infrared", "gruneisen_parameter": 1.1, "slope_cm-1_per_GPa": 2.3, "kinetic_energy_and_motion": "O 65%, Ti 32%; stretches Ti–O"}, {"frequency_cm-1": 470, "symmetry": "B1g", "allowed_in": "Raman", "gruneisen_parameter": 2.16, "slope_cm-1_per_GPa": 4.6, "kinetic_energy_and_motion": "O 100%; stretches Sn–O and Ti–O"}, {"frequency_cm-1": 482, "symmetry": "B2u", "allowed_in": "infrared", "gruneisen_parameter": 0.83, "slope_cm-1_per_GPa": 1.8, "kinetic_energy_and_motion": "O 68%, Ti 26%"}, {"frequency_cm-1": 485, "symmetry": "Ag", "allowed_in": "Raman", "gruneisen_parameter": 1.34, "slope_cm-1_per_GPa": 2.9, "kinetic_energy_and_motion": "O 98%"}, {"frequency_cm-1": 497, "symmetry": "B3u", "allowed_in": "infrared", "gruneisen_parameter": 1.4, "slope_cm-1_per_GPa": 3.1, "kinetic_energy_and_motion": "O 93%; stretches Sn–O and Ti–O"}, {"frequency_cm-1": 550, "symmetry": "B2u", "allowed_in": "infrared", "gruneisen_parameter": 1.36, "slope_cm-1_per_GPa": 3.4, "kinetic_energy_and_motion": "O 96%; stretches Sn–O"}, {"frequency_cm-1": 586, "symmetry": "B1u", "allowed_in": "infrared", "gruneisen_parameter": 2.43, "slope_cm-1_per_GPa": 6.4, "kinetic_energy_and_motion": "O 91%; stretches Sn–O and Ti–O"}, {"frequency_cm-1": 596, "symmetry": "Ag", "allowed_in": "Raman", "gruneisen_parameter": 1.72, "slope_cm-1_per_GPa": 4.6, "kinetic_energy_and_motion": "O 100%; stretches Ti–O"}, {"frequency_cm-1": 704, "symmetry": "Ag", "allowed_in": "Raman", "gruneisen_parameter": 1.57, "slope_cm-1_per_GPa": 5.0, "kinetic_energy_and_motion": "O 99%; stretches Ti–O"}, {"frequency_cm-1": 712, "symmetry": "B3u", "allowed_in": "infrared", "gruneisen_parameter": 1.51, "slope_cm-1_per_GPa": 4.8, "kinetic_energy_and_motion": "O 98%; stretches Ti–O"}, {"frequency_cm-1": 795, "symmetry": "Ag", "allowed_in": "Raman", "gruneisen_parameter": 1.54, "slope_cm-1_per_GPa": 5.5, "kinetic_energy_and_motion": "O 100%; stretches Ti–O"}], "bulk_modulus_GPa": 223, "percent_change_of_axes_for_1_percent_of_volume": {"a": 0.19, "b": 0.39, "c": 0.42}}, "structure": {"cell": {"a": 6.032, "b": 6.565, "c": 6.568}, "sites": [["Ti", "2a", 0, 0, 0], ["Ti", "4f", 0.2513, 0.5, 0], ["Sn", "2b", 0, 0.5, 0.5], ["O", "4i", 0, 0, 0.3072], ["O", "4j", 0.5, 0, 0.3105], ["O", "8n", 0.2384, 0.1997, 0]], "relaxed_in": "r²SCAN", "starting_structure": "an ordered model of a disordered alloy, made by putting other elements into a structure from the Materials Project or the Crystallography Open Database and relaxing it with the learned potential PET-OMat"}, "ground_state": {"method": "r²SCAN", "program": "dft", "energy_above_hull_meV_per_atom": 37, "magnetic_order": "none"}, "notes_on_the_results": {"notes": ["The lines at 50 and 100 cm⁻¹ would turn imaginary within the range of volume, so their slopes hold only close to the relaxed crystal.", "The lowest frequency is too near zero to tell whether the crystal would distort, since for such a vibration a real one under 60 cm⁻¹ can't be told from an imaginary one.", "Its harmonic spectrum, by frozen waves, has a mode of 93i cm⁻¹ at q = (1/2, 1/2, 0), so the crystal may distort at 0 K, and all of this is for the undistorted structure."]}, "run_times": {"this_property": ["r²SCAN relaxation in a fixed cell, 6 runs (12 atoms, 288 k-points): from 6 s (2 steps) to 10 s (5 steps) on 16 vCPUs (AMD EPYC), summing to 47 s.", "r²SCAN DFPT Γ-point phonons with their ground state, 3 runs (12 atoms, 108 k-points): 13 to 20 s each on 16 vCPUs (AMD EPYC), summing to 51 s.", "Together these used 26 vCPU-minutes."]}}